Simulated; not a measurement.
{"material": "amorphous SiO₂/largely crystalline HfO₂ with an oxide layer of 75% Al and 25% Hg", "family": "dipole layers between amorphous silica and largely crystalline hafnia", "design": {"dopant": "Al", "codopant": "Hg", "share": 25}, "added_cations_1e14_per_cm2": {"Al": 5.44, "Hg": 1.81}, "method": "Learned potentials made this structure. NEP89 quenched the two films, and PET-MAD relaxed them, and then, with every mass set to 25 u, melted the middle of the stack at 5000 K, held it at 3200 K for 4.5 ps, cooled it to 1400 K in 9 ps and then to 100 K, and relaxed it. r²SCAN at 500 eV (PAW, Γ point, dipole correction) then relaxed it for up to 12 steps, towards 0.12 eV/Å. Atoms tagged 0 stayed where the potentials put them, and those tagged 2 moved as one body. The undoped stacks' and crystalline oxides' values were calculated beforehand in the DFT code, with the same PAW files. A threshold shift is the vacuum step of a blank, which is the same stack with a layer of HfO₂, less this stack's.", "check_against_measurements": "This method missed its check: for six elements, differences between mean shifts were 0.32 V off, where 0.25 was allowed and predicting no change gives 0.44. That supports a large change's direction, and not its size. The other quantities are unchecked. Measured with Al alone, in other stacks: +40 mV for each 10¹⁴/cm² (Suarez-Segovia et al., IEEE Electron Device Letters), and +0.12 V for 0.56 nm of its oxide (Zheng et al., IEEE Transactions on Electron Devices, 2022). No measured shift was compared for Hg.", "limits": "There is no silicon channel, gate metal or fixed charge, and the layer was put at the interface by hand. The potentials have no explicit long-range electrostatics. PET-MAD's energies favour large dipoles more than r²SCAN's do, so it probably exaggerates differences between layers. The slab's free faces can set its gap. The melt's height is fixed by an assumed volume for each oxide, which the added thickness mostly repeats.", "note": "This is one small glass. Its step scatters from glass to glass by 0.6 to 1.2 V, depending on the layer, so only the mean of many is a prediction. A state's shares are as the DFT code divides it among the atoms, and another division would give other shares.", "zero_of_the_shifts": "The blank only adds HfO₂ to HfO₂, which should shift nothing, yet its vacuum step lies 0.26 ± 0.05 V from that of the stack with no layer, for an unknown cause. So the zero of these shifts is unsure by about that much, and those from the blank were mostly more negative than the measured ones.", "threshold_shift_of_all_cells_V": {"mean": -0.363, "standard_error": 0.088, "cells": 101, "mean_from_the_stack_with_no_layer": -0.082}, "r2SCAN": {"vacuum_step_hafnia_less_silica_eV": 0.137, "slab_gap_eV": 2.097, "highest_filled_state_shares": {"O": 0.96, "Si": 0.0, "Hf": 0.04, "Hg": 0.0, "Al": 0.0}, "lowest_empty_state_shares": {"O": 0.49, "Si": 0.06, "Hf": 0.02, "Hg": 0.44, "Al": 0.01}, "threshold_shift_V": -1.708, "largest_force_left_eV_per_angstrom": 0.192, "dopants": {"Al": {"effective_coordination_number": 4.05, "oxygen_bond_angstrom": 1.784, "share_of_its_oxygens_on_Si": 0.43, "share_of_its_oxygens_on_Hf": 0.52}, "Hg": {"effective_coordination_number": 2.94, "oxygen_bond_angstrom": 2.217, "share_of_its_oxygens_on_Si": 0.33, "share_of_its_oxygens_on_Hf": 0.67}}, "Si_O_Si_bridges": 40, "oxygens_on_one_Si": 15, "O_O_bonds": 0}, "structure_from_the_learned_potentials": {"cell_angstrom": [10.5, 10.5, 29.0], "elements": "O Si Si O O Si Si O O Si O O O O O O Si Si O O O O O Si O O O O O Si O O Si Si Si O O O O O Si O Si O O Si O Si O O O O O O Si Si Si O Si O Si O O O O O Si Si Si O O O O O O O Hf O O Hf Hf O Hf O Hf O O Hf O O O Hf O O Hf O Hf O O Hf O O O O Hf O O O Hf Hf O O O Hf O Hf O Hf O O O Hf O Hf O Hf O O O Hf O O Hf O O Hf O Hf O O O Hf O O Hg O Hg Al Al O O Al O O O O O O O Al Al O Al", "tags": "0111011010010010000011001111000001011000110100110100011000110100110110001221211212112121121222211112112222122112222121112112211212111221221121221111111111111111111", "positions_angstrom": [[3.617, 1.126, 7.603], [1.892, 1.564, 14.43], [6.464, 0.669, 13.778], [8.088, 0.416, 14.058], [2.63, 7.328, 5.776], [6.414, 5.842, 12.506], [3.116, 1.558, 11.708], [6.095, 4.151, 6.013], [10.083, 3.168, 16.513], [1.507, 3.139, 6.399], [9.418, 0.23, 6.23], [1.895, 8.461, 10.093], [2.141, 4.634, 6.16], [0.182, 6.115, 6.222], [6.22, 2.747, 10.27], [10.441, 2.784, 6.066], [6.279, 2.517, 6.203], [1.749, 6.162, 6.552], [7.219, 9.412, 7.081], [8.988, 1.961, 8.153], [3.643, 0.083, 12.035], [5.755, 1.471, 14.974], [2.459, 2.173, 5.502], [8.832, 9.543, 7.182], [6.334, 4.222, 12.414], [4.527, 8.326, 11.36], [6.202, 6.413, 10.938], [0.974, 6.13, 10.659], [9.32, 8.074, 6.786], [2.61, 7.685, 8.872], [4.846, 8.746, 6.543], [6.202, 2.205, 7.802], [6.778, 5.261, 7.003], [6.235, 8.068, 16.219], [9.443, 6.507, 7.158], [9.275, 1.037, 10.852], [6.566, 1.616, 12.472], [1.699, 2.822, 7.994], [9.465, 6.393, 8.789], [7.808, 2.2, 5.751], [1.035, 7.676, 11.198], [5.161, 6.393, 13.333], [3.26, 8.761, 6.319], [9.851, 7.818, 11.065], [5.09, 1.649, 5.486], [9.194, 1.832, 6.528], [2.715, 1.676, 10.117], [4.366, 9.266, 12.669], [9.324, 9.931, 8.681], [9.209, 5.027, 11.208], [3.969, 6.852, 9.185], [2.619, 8.9, 7.797], [6.53, 4.688, 8.503], [0.395, 0.886, 14.728], [5.814, 2.856, 11.827], [3.077, 2.262, 8.63], [6.088, 8.315, 7.449], [6.265, 6.781, 6.959], [9.852, 6.187, 10.352], [1.954, 1.845, 12.822], [3.602, 1.123, 5.972], [4.213, 2.714, 11.972], [8.343, 5.433, 6.659], [1.749, 6.509, 8.159], [5.83, 9.775, 13.22], [5.189, 6.845, 16.088], [5.746, 3.326, 8.88], [9.204, 0.889, 9.329], [5.19, 7.437, 10.193], [5.972, 8.356, 9.082], [3.092, 10.142, 5.469], [4.138, 3.494, 8.73], [7.645, 3.186, 15.918], [0.18, 7.906, 21.507], [0.229, 9.657, 23.462], [2.507, 9.019, 16.809], [1.594, 9.656, 21.987], [3.617, 8.652, 13.97], [6.691, 0.85, 17.9], [6.843, 2.649, 22.006], [10.444, 7.918, 19.404], [5.432, 0.904, 21.517], [0.642, 4.504, 15.404], [1.639, 2.96, 19.653], [9.435, 4.4, 23.098], [4.196, 9.264, 19.037], [8.287, 9.653, 23.528], [9.067, 1.987, 15.222], [4.245, 6.232, 19.0], [7.955, 4.399, 21.719], [9.565, 5.754, 16.086], [6.843, 6.15, 22.005], [3.03, 9.654, 23.522], [8.289, 6.153, 23.527], [1.594, 2.655, 21.985], [6.597, 9.658, 19.898], [5.487, 7.83, 19.439], [4.763, 4.278, 15.134], [9.696, 3.551, 13.978], [6.846, 9.651, 22.001], [1.398, 0.735, 17.548], [1.479, 9.244, 19.559], [5.473, 2.649, 23.478], [5.428, 4.398, 21.519], [1.593, 6.156, 21.987], [2.709, 7.906, 21.703], [9.136, 9.395, 19.635], [7.958, 7.901, 21.714], [9.433, 7.902, 23.097], [5.429, 4.514, 19.324], [6.6, 6.1, 19.928], [5.429, 7.894, 21.519], [8.288, 2.649, 23.531], [9.435, 0.902, 23.096], [5.474, 6.147, 23.478], [5.647, 3.07, 16.265], [0.178, 4.404, 21.506], [5.402, 0.796, 19.379], [9.174, 0.382, 16.659], [3.544, 1.079, 18.631], [0.23, 2.655, 23.463], [0.354, 4.591, 19.402], [6.569, 4.508, 17.686], [4.176, 4.403, 23.1], [5.473, 9.651, 23.468], [0.481, 9.994, 16.307], [1.334, 6.307, 19.904], [2.712, 0.903, 21.701], [6.118, 2.659, 19.885], [4.177, 7.902, 23.1], [6.763, 8.175, 17.816], [0.302, 5.774, 13.723], [2.325, 2.578, 17.847], [2.708, 4.408, 21.704], [0.229, 6.153, 23.464], [8.57, 4.475, 17.446], [0.183, 0.909, 21.506], [4.178, 0.902, 23.098], [2.918, 0.515, 15.062], [9.23, 3.531, 18.974], [7.96, 0.901, 21.711], [8.027, 9.842, 18.127], [3.031, 2.654, 23.514], [3.031, 6.156, 23.519], [2.832, 6.52, 17.441], [1.543, 8.039, 12.625], [8.977, 9.682, 12.418], [4.378, 5.942, 14.806], [9.3, 5.043, 13.001], [9.548, 6.088, 18.705], [4.225, 3.395, 17.816], [2.65, 9.981, 18.454], [0.22, 8.246, 15.021], [9.862, 8.496, 17.36], [1.997, 2.922, 15.338], [7.866, 6.07, 13.188], [2.509, 6.177, 15.07], [7.706, 7.994, 15.53], [1.457, 4.581, 17.478], [9.336, 7.492, 15.929], [1.334, 7.185, 14.102], [5.373, 9.411, 15.996], [3.707, 9.509, 15.509]]}, "structure_after_r2SCAN": {"cell_angstrom": [10.5, 10.5, 29.0], "elements": "O Si Si O O Si Si O O Si O O O O O O Si Si O O O O O Si O O O O O Si O O Si Si Si O O O O O Si O Si O O Si O Si O O O O O O Si Si Si O Si O Si O O O O O Si Si Si O O O O O O O Hf O O Hf Hf O Hf O Hf O O Hf O O O Hf O O Hf O Hf O O Hf O O O O Hf O O O Hf Hf O O O Hf O Hf O Hf O O O Hf O Hf O Hf O O O Hf O O Hf O O Hf O Hf O O O Hf O O Hg O Hg Al Al O O Al O O O O O O O Al Al O Al", "tags": "0111011010010010000011001111000001011000110100110100011000110100110110001221211212112121121222211112112222122112222121112112211212111221221121221111111111111111111", "positions_angstrom": [[3.617, 1.126, 7.603], [1.744, 1.643, 14.393], [6.637, 0.513, 13.593], [8.252, 0.173, 13.694], [2.63, 7.328, 5.776], [6.258, 5.806, 12.529], [3.084, 1.636, 11.705], [6.095, 4.151, 6.013], [9.748, 3.187, 16.397], [1.507, 3.139, 6.399], [9.418, 0.23, 6.23], [1.868, 8.428, 10.096], [2.141, 4.634, 6.16], [0.182, 6.115, 6.222], [6.221, 2.79, 10.273], [10.441, 2.784, 6.066], [6.279, 2.517, 6.203], [1.749, 6.162, 6.552], [7.219, 9.412, 7.081], [8.988, 1.961, 8.153], [3.693, 0.179, 11.957], [6.43, 1.418, 14.908], [2.459, 2.173, 5.502], [8.832, 9.543, 7.182], [6.378, 4.173, 12.47], [4.479, 8.365, 11.315], [6.088, 6.371, 10.954], [0.884, 6.114, 10.675], [9.32, 8.074, 6.786], [2.61, 7.685, 8.872], [4.846, 8.746, 6.543], [6.202, 2.205, 7.802], [6.778, 5.261, 7.003], [5.924, 8.115, 16.113], [9.443, 6.507, 7.158], [9.288, 1.018, 10.855], [6.496, 1.518, 12.345], [1.699, 2.822, 7.994], [9.465, 6.393, 8.789], [7.808, 2.2, 5.751], [0.993, 7.657, 11.19], [4.93, 6.229, 13.302], [3.26, 8.761, 6.319], [9.796, 7.845, 11.022], [5.09, 1.649, 5.486], [9.194, 1.832, 6.528], [2.696, 1.712, 10.11], [4.319, 9.334, 12.606], [9.324, 9.931, 8.681], [9.042, 5.074, 11.177], [3.969, 6.852, 9.185], [2.619, 8.9, 7.797], [6.53, 4.688, 8.503], [0.27, 0.913, 14.644], [5.798, 2.845, 11.825], [3.077, 2.262, 8.63], [6.088, 8.315, 7.449], [6.265, 6.781, 6.959], [9.773, 6.18, 10.352], [1.889, 1.894, 12.773], [3.602, 1.123, 5.972], [4.193, 2.789, 11.966], [8.343, 5.433, 6.659], [1.749, 6.509, 8.159], [5.825, 9.688, 13.16], [4.938, 6.847, 15.998], [5.746, 3.326, 8.88], [9.2, 0.892, 9.342], [5.161, 7.447, 10.191], [5.972, 8.356, 9.082], [3.092, 10.142, 5.469], [4.138, 3.494, 8.73], [7.397, 3.511, 15.786], [-0.246, 8.095, 21.373], [-0.198, 9.846, 23.328], [2.132, 9.158, 16.556], [1.168, 9.845, 21.853], [3.47, 8.798, 13.849], [6.184, 1.16, 17.678], [6.417, 2.838, 21.871], [9.991, 8.062, 19.27], [5.006, 1.093, 21.383], [0.326, 4.519, 15.355], [1.274, 3.109, 19.544], [9.009, 4.589, 22.963], [3.762, 9.287, 18.754], [7.861, 9.842, 23.393], [8.652, 2.094, 15.109], [3.855, 6.364, 18.869], [7.528, 4.588, 21.584], [9.276, 5.84, 15.96], [6.417, 6.339, 21.871], [2.604, 9.843, 23.387], [7.863, 6.342, 23.393], [1.168, 2.844, 21.85], [6.146, 9.902, 19.705], [5.097, 7.987, 19.304], [4.517, 4.126, 15.146], [9.409, 3.567, 13.863], [6.42, 9.84, 21.866], [1.072, 0.846, 17.356], [1.026, 9.342, 19.287], [5.047, 2.838, 23.343], [5.001, 4.588, 21.385], [1.167, 6.345, 21.852], [2.283, 8.095, 21.569], [8.685, 9.584, 19.444], [7.532, 8.09, 21.579], [9.007, 8.091, 22.963], [5.027, 4.668, 19.225], [6.204, 6.261, 19.781], [5.003, 8.084, 21.384], [7.862, 2.838, 23.396], [9.009, 1.091, 22.962], [5.048, 6.336, 23.344], [5.534, 3.004, 16.315], [-0.248, 4.593, 21.371], [4.978, 1.052, 19.27], [8.782, 0.511, 16.517], [3.084, 1.159, 18.648], [-0.196, 2.844, 23.328], [0.006, 4.729, 19.291], [6.235, 4.526, 17.632], [3.75, 4.592, 22.965], [5.046, 9.84, 23.334], [0.087, 10.079, 16.2], [0.924, 6.489, 19.751], [2.285, 1.092, 21.567], [5.789, 2.831, 19.797], [3.75, 8.091, 22.965], [6.439, 8.288, 17.707], [0.083, 5.787, 13.642], [1.987, 2.683, 17.753], [2.281, 4.597, 21.569], [-0.197, 6.342, 23.329], [8.235, 4.652, 17.372], [-0.244, 1.098, 21.371], [3.752, 1.091, 22.963], [2.976, 0.788, 14.988], [8.909, 3.645, 18.842], [7.534, 1.09, 21.576], [7.575, 10.045, 17.974], [2.605, 2.843, 23.38], [2.604, 6.345, 23.384], [2.444, 6.738, 17.344], [1.392, 8.048, 12.635], [9.005, 9.338, 12.337], [4.152, 5.806, 14.808], [9.07, 5.072, 12.962], [9.144, 6.218, 18.572], [3.924, 3.401, 17.794], [2.253, 10.086, 18.269], [-0.101, 8.283, 14.894], [9.449, 8.592, 17.21], [1.726, 3.014, 15.281], [7.698, 6.18, 13.164], [2.296, 6.216, 15.018], [7.375, 8.052, 15.394], [1.099, 4.681, 17.37], [8.999, 7.56, 15.797], [1.073, 7.185, 14.096], [5.085, 9.473, 15.906], [3.444, 9.644, 15.382]]}, "run_times": ["melt and quench of 2 cells with the learned potential PET-MAD, 64 runs (163 atoms): 2,232 to 5,127 s each on 4 vCPUs (AMD EPYC, Intel Xeon).", "r²SCAN relaxation, 123 runs (163 atoms): 96 to 1,731 s each on 16 vCPUs (AMD EPYC, Intel Xeon).", "HSE06 single point, 3 runs (163 atoms): 412 to 767 s each on 16 vCPUs (AMD EPYC, Intel Xeon)."]}